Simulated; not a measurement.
{"formula": "Bi6ZnO7(PO4)2", "space_group": "C2", "property": "point defect", "of": {"defect": "Al on Zn's site"}, "method": {"name": "HSE06 supercell at one k-point, with the atoms held where r²SCAN left them after a search in PBEsol, and corrected for its size", "program": "VASP 6.6.1, with our DFT code for the band gap and the permittivities, and pydefect 0.10.1 for the correction", "known_error": "Twenty donors' levels were 0.13 eV from measured ones on average, but the eight deeper than 0.1 eV were 0.3 off and the worst 1.2."}, "notes": ["Charges from +1 to −1 were calculated, in a supercell of 144 atoms whose images lie 11.2 Å apart. There, at one mean-value k-point, away from Γ, VASP relaxed eleven defect structures with PBEsol, and then, with r²SCAN, the best at each charge that the defect held. A relaxation stops, often at its first step in the second functional, once it is predicted to gain under 4 meV more in the first or 8 meV in the second, and that gain is counted. One that runs out of steps may have up to 50 meV left. The size correction (after Kumagai and Oba) uses a static permittivity of 20 to 38 by axis.", "Only the nearest neighbours are listed, so longer bonds may be left out.", "In such a compound of Bi, HSE06's gap may be too wide as well as too narrow, and the levels' depths err with it.", "The remaining notes are on the crystal's structure and ground state.", "With spin–orbit coupling a gap in r²SCAN is usually too narrow, so it needn't be nearer the real one than the gap without."], "caution": "Some of these results are doubtful; see the notes after them.", "structure": {"cell": {"a": 15.232, "b": 5.456, "c": 17.123, "beta": 104.6}, "sites": [["Bi", "4c", 0.0219, 0, 0.4039], ["Bi", "4c", 0.0278, 0.543, 0.7444], ["Bi", "4c", 0.0709, 1.0072, 0.924], ["Bi", "4c", 0.0958, 0.5032, 0.0881], ["Bi", "4c", 0.1429, 0.0201, 0.244], ["Bi", "4c", 0.2083, 0.4855, 0.3904], ["Zn", "4c", 0.1893, 0.9761, 0.77], ["P", "4c", 0.1389, 0.4371, 0.5754], ["P", "4c", 0.2163, 0.4667, 0.8979], ["O", "2a", 0, 0.26, 0], ["O", "2a", 0, 0.7502, 0], ["O", "4c", 0.0229, 0.7373, 0.1612], ["O", "4c", 0.0327, 0.2333, 0.1595], ["O", "4c", 0.0516, 0.3837, 0.6044], ["O", "4c", 0.0688, 0.911, 0.7099], ["O", "4c", 0.0924, 0.7201, 0.3375], ["O", "4c", 0.0944, 0.2102, 0.3365], ["O", "4c", 0.1409, 0.2719, 0.5026], ["O", "4c", 0.1438, 0.7087, 0.5553], ["O", "4c", 0.1754, 0.6945, 0.8462], ["O", "4c", 0.176, 0.4502, 0.9706], ["O", "4c", 0.1808, 0.2386, 0.8438], ["O", "4c", 0.1795, -0.0239, 0.0835], ["O", "4c", 0.2063, 0.4034, 0.2646], ["O", "4c", 0.2222, 0.3598, 0.6449]], "relaxed_in": "r²SCAN", "starting_structure": "a calculated one from the Materials Project"}, "values": {"host_band_gap_eV": 4.06, "stable_charges": [1, -1], "further_charges_may_be_stable": true, "transition_levels": [{"charges": "+1/-1", "above_valence_band_eV": 3.92, "below_conduction_band_eV": 0.14}]}, "ground_state": {"method": "r²SCAN", "program": "our DFT code", "energy_above_hull_meV_per_atom": 0, "magnetic_order": "none"}, "notes_on_the_results": {"notes": ["VASP then ran HSE06 on three of the defect's structures and on the perfect cell, with the atoms held. Those are the states that were stable in r²SCAN or might become so, and the hybrid hasn't tested any other charge. The valence-band top is the perfect cell's highest level, moved by r²SCAN's step from its k-point to the true top, and the gap of 4.1 eV is HSE06's by our DFT code. These values leave out spin–orbit coupling, which narrows the ground state's gap by 0.39 eV.", "As the Fermi level rises through the gap, the defect's charge goes from +1 to −1. (+1/−1) lies 3.92 eV above the valence-band top and 0.14 eV below the conduction-band bottom. It takes more than one electron at once (negative U), and there the charge 0 lies 0.12 eV higher by a hydrogen-like estimate.", "Counting from the valence-band top, the study from r²SCAN's energies, in the same gap, has (+1/0) at 3.96 eV; (0/−1) at 3.98 eV. That study's energy at a charge of 0 isn't plain r²SCAN's, whose self-interaction tends to spread a carrier. The trapped electron's energy is taken from its orbital, as calculated in the same structure without that carrier. Not all of that study's levels are settled.", "At a charge of +1, it has 4 O at 1.73 to 1.78 Å, where Zn had 4 O at 1.87 to 2.06 Å. At a charge of −1, it has 4 O at 1.72 to 1.81 Å, where Zn had 4 O at 1.87 to 2.06 Å.", "At a charge of −1 the extra electrons spread widely from each of the search's usual starting structures that settled in PBEsol, whose conduction band lies too low. So four distorted starting structures were relaxed again at a k-point where that band lies 0.22 eV higher. The lowest structure that kept those electrons localised was relaxed in r²SCAN at the usual k-point, and kept them there too.", "A charge of 0 came out stable in r²SCAN, and here its energy is only an estimate, so the level that skips it may be false.", "The remaining notes are on the crystal's structure and ground state.", "The ground state's band edges weren't searched for again with spin–orbit coupling, so its gap with that may be too wide.", "Without spin–orbit coupling, a wide gap in r²SCAN of an oxide of Bi is typically within about 10% of the measured edge of absorption."]}, "run_times": {"this_property": ["Our DFT code, r²SCAN single point, 2 runs (48 atoms): 20 s (25 k-points) and 49 s (80 k-points) on 16 vCPUs (AMD EPYC).", "Our DFT code, HSE06 single point with band energies (48 atoms, 12 k-points, bands at 5 k-points): 7.1 min on 32 vCPUs (AMD EPYC).", "Our DFT code, r²SCAN single point with band energies (48 atoms, 36 k-points, bands at 4 k-points): 28 s on 16 vCPUs (AMD EPYC).", "Our DFT code, r²SCAN DFPT Γ-point phonons, permittivity and Born charges with their ground state (48 atoms, 25 k-points, further k-points of its own for the field's response): 9.5 min on 16 vCPUs (AMD EPYC).", "pydefect, finite-size charge corrections, 16 runs: 2 to 11 s each on 4 vCPUs (AMD EPYC), summing to 63 s.", "Its runs, timed or not, include those on the perfect crystal, and the semilocal search for the defect's structures."]}}